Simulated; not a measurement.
{"formula": "C11H9CuIN3O", "space_group": "P-1", "property": "spin–orbit splittings at the band edges", "method": {"name": "r²SCAN with spin–orbit coupling", "program": "dft", "known_error": "In our tests on 11 semiconductors with no atom heavier than tellurium, r²SCAN's split-off energies were typically 5% under the measured ones (in Carrier and Wei, arXiv:cond-mat/0403409), while its gaps are usually too narrow, and its spin splittings have had only one test against measurement (Sakano et al., arXiv:1205.3005)."}, "notes": ["The bands, and so the gap, were made self-consistent with spin–orbit coupling, with no atom moved.", "The crystal has an inversion, which with time reversal keeps every level twofold, so no band's spins are split.", "Coordinates of k are in the reciprocal axes of the conventional cell.", "The remaining notes are on the crystal's structure and ground state.", "r²SCAN binds monovalent Cu in halides too weakly against divalent Cu and the metal, by 0.3 to 0.5 eV for each Cu atom in our tests against measurement. So it makes the real CuCl, CuBr and CuI unstable, and halides with less Cu too stable.", "r²SCAN+rVV10 puts Cu's and Ag's filled d levels too high, so such a compound's gap is typically 0.6 to 1.1 eV too narrow, and can close."], "values": {"r²SCAN_gap_without_the_coupling_eV": 1.31, "r²SCAN_gap_with_the_coupling_eV": 1.3, "valence_top_at": "zone-boundary point k = (0.5, 0.5, 0.5)", "conduction_bottom_at": "zone-boundary point k = (0.5, 0, 0)", "valence_spin_splitting_meV": 0, "valence_spin_splitting_coefficient_α_eV_Å": 0, "conduction_spin_splitting_meV": 0, "conduction_spin_splitting_coefficient_α_eV_Å": 0}, "structure": {"cell": {"a": 8.567, "b": 8.754, "c": 9.231, "alpha": 69.69, "beta": 69.55, "gamma": 85.41}, "sites": [["Cu", "2i", 0.0652, 0.1041, 0.3617], ["C", "2i", 0.0077, 0.7411, 0.1603], ["C", "2i", 0.1254, 0.8056, 0.8685], ["C", "2i", 0.1474, 0.7538, 0.0205], ["C", "2i", 0.1445, 0.2136, 0.8588], ["C", "2i", 0.1548, 0.1609, 0.0148], ["C", "2i", 0.2213, 0.426, 0.2092], ["C", "2i", 0.3134, 0.713, 0.0358], ["C", "2i", 0.3301, 0.5588, 0.1597], ["C", "2i", 0.3469, 0.2637, 0.3883], ["C", "2i", 0.4536, 0.5382, 0.2307], ["C", "2i", 0.4614, 0.3892, 0.3463], ["O", "2i", 0.4257, 0.9479, 0.837], ["N", "2i", 0.0226, 0.1538, 0.1496], ["N", "2i", 0.2289, 0.2813, 0.3202], ["N", "2i", 0.4483, 0.8032, 0.9495], ["H", "2i", 0.0199, 0.7005, 0.2807], ["H", "2i", 0.1239, 0.4351, 0.1572], ["H", "2i", 0.2289, 0.8139, 0.7569], ["H", "2i", 0.2545, 0.2165, 0.7541], ["H", "2i", 0.2718, 0.1241, 0.0344], ["H", "2i", 0.3495, 0.1445, 0.4774], ["H", "2i", 0.4452, 0.6312, 0.5952], ["H", "2i", 0.4614, 0.0019, 0.2232], ["H", "2i", 0.4603, 0.3607, 0.8043], ["I", "2i", 0.2116, 0.8289, 0.4322]], "relaxed_in": "r²SCAN+rVV10", "starting_structure": "a measured one from the Crystallography Open Database"}, "ground_state": {"method": "r²SCAN+rVV10", "program": "dft", "energy_above_hull_meV_per_atom": 297, "magnetic_order": "none"}, "notes_on_the_results": {"notes": ["Without the coupling, neither edge is a threefold level that lies clear of the other bands, so no split-off energy is given."]}, "run_times": {"this_property": ["r²SCAN single point, 2 runs (52 atoms): 11 s (18 k-points) and 26 s (80 k-points) on 16 vCPUs (AMD EPYC).", "r²SCAN single point with band energies, 3 runs (52 atoms, 18 k-points): from 17 s (bands at 30 k-points) to 37 s (bands at 98 k-points) on 16 vCPUs (AMD EPYC), summing to 75 s.", "r²SCAN+SOC single point with band energies (52 atoms, 18 k-points, with a search for the band edges over many further k-points): 38 s on 16 vCPUs (AMD EPYC).", "Together these used 40 vCPU-minutes."]}}